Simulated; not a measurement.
{"formula": "BaCaSbF7", "space_group": "P2_1/c", "property": "Bader charges", "method": {"name": "r²SCAN, with Bader's analysis of the density", "program": "our DFT code", "known_error": "In our tests on over 100 crystals, our DFT code's and VASP's mean charges of an element differed by 0.01 e in the median, and by about 0.3 e at most, in perchlorates, where our DFT code's match a calculation with all the electrons."}, "notes": ["Sites are numbered by element in the order of the structure's list, and are given only where an element's atoms differ by 0.05 e or more.", "A Bader charge is not an oxidation state: in a salt it's usually smaller, and in an alloy it also counts how the atoms share the space.", "Our own script averages the atoms' charges, and gives any maximum of the density on a bond between two like atoms of a non-metal or metalloid to those atoms.", "The values leave out spin–orbit coupling.", "The remaining notes are on the crystal's structure and ground state.", "The gap of a halide in r²SCAN is typically 25 to 35% too narrow, by our tests."], "caution": "The crystal's structure or ground state is in some doubt; see the notes after the results.", "structure": {"cell": {"a": 6.312, "b": 10.397, "c": 9.857, "beta": 89.51}, "sites": [["Ba", "4e", 0.2347, 0.1543, 0.0081], ["Ca", "4e", 0.1682, 0.5673, 0.8583], ["Sb", "4e", 0.3039, 0.6196, 0.2177], ["F", "4e", -0.0451, 0.2322, 0.2027], ["F", "4e", 0.0216, 0.5323, 0.6527], ["F", "4e", 0.0702, 0.1174, 0.4768], ["F", "4e", 0.4121, 0.6507, 0.0075], ["F", "4e", 0.3728, 0.0893, 0.2668], ["F", "4e", 0.4173, 0.7026, 0.7299], ["F", "4e", 0.359, 0.5919, 0.4217]], "relaxed_in": "r²SCAN", "starting_structure": "a calculated one from the Materials Project"}, "values": {"mean_charges_e": {"Ba": 1.76, "Ca": 1.68, "Sb": 2.21, "F": -0.81}, "charges_of_unlike_sites_e": {"F1": -0.8, "F2": -0.84, "F3": -0.85, "F4": -0.81, "F5": -0.79, "F6": -0.77, "F7": -0.79}, "mean_basin_volumes_Å3": {"Ba": 25.4, "Ca": 11.5, "Sb": 18.4, "F": 15.1}}, "ground_state": {"method": "r²SCAN", "program": "our DFT code", "energy_above_hull_meV_per_atom": 77, "magnetic_order": "none"}, "notes_on_the_results": {"notes": ["The remaining notes are on the crystal's structure and ground state.", "The crystal's relaxation moved far from the starting structure.", "Started from a learned potential's guess instead, DFT relaxes the crystal into another form, with space group P2_1/c and 15.80 Å³ per atom, which is 6 meV per atom lower.", "Another structure of this formula, one from the Materials Project in space group P2_1/c too but with its atoms arranged differently, lies 6 meV per atom below the crystal."]}, "run_times": {"this_property": ["Our DFT code, r²SCAN single point with Bader charges (40 atoms, 60 k-points): 17 s on 16 vCPUs (AMD EPYC)."]}}